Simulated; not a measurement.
{"formula": "CsTl2FeCl5", "space_group": "I4/mcm", "property": "magnetic ordering temperature, exchange couplings and magnons", "method": {"name": "r²SCAN+U+rVV10 (U = 2.5 eV on Fe) fit to collinear orders' energies, with a classical Monte Carlo", "program": "The DFT code and UppASD 6.0.2", "known_error": "On oxides and fluorides with a U it was mostly too low, and came within a quarter of the measured ordering temperature for 7 of 9 in our first test but only 1 of 11 in a second, where it gave 0.1 to 2 times the measured one, and it was far too high for a ferromagnetic iodide."}, "notes": ["The couplings are from the energies of collinear orders, with the relaxed crystal held. 10 runs were made, in cells of up to 36 atoms. The k-meshes have 8 to 16 points.", "The Curie–Weiss temperature is much rougher than an ordering temperature, and can have the wrong sign where couplings compete.", "With the same couplings, quantum spins S would have mean-field and Curie–Weiss temperatures (S + 1)/S times as large as these classical ones.", "With a U the couplings and magnons may still be too strong. Classical spins order too low, which can hide that in the temperature.", "The values leave out spin–orbit coupling.", "The remaining notes are on the crystal's structure and ground state.", "In our tests on five chlorides and bromides, the gap in r²SCAN with a U was up to 1.5 eV too narrow.", "r²SCAN+U+rVV10 can choose the wrong magnetic order, or give one to a crystal that really has none."], "caution": "Some of these results are doubtful; see the notes after them.", "values": {"neel_temperature_K": null}, "structure": {"cell": {"a": 8.475, "c": 14.641}, "sites": [["Cs", "4a", 0, 0, 0.25], ["Tl", "8h", 0.161, 0.661, 0], ["Fe", "4b", 0, 0.5, 0.25], ["Cl", "4c", 0, 0, 0], ["Cl", "16l", 0.1489, 0.6489, 0.3505]], "relaxed_in": "r²SCAN+U+rVV10 (U = 2.5 eV on Fe)", "starting_structure": "a calculated one from the Alexandria database"}, "ground_state": {"method": "r²SCAN+U+rVV10", "program": "dft", "energy_above_hull_meV_per_atom": 24, "magnetic_order": "antiferromagnetic"}, "notes_on_the_results": {"notes": ["The fit is too poor for any of the figures below to be given as a value. Such a misfit comes from couplings of more than two spins, from orbitals that are filled differently in different orders, or from longer couplings than could be fitted.", "They are fitted to E = −Σ J e·e over pairs of unit vectors, so a positive J favours parallel spins. There are 3 couplings, out to 8.5 Å, which take in those of longer bonds. Of the couplings, 1 is too small to tell from none, and taken as none. The fit misses the energies by 0.10 meV per spin, where those energies span 1.0 meV per spin. The spins are Fe 4.0 μB, by the orders' net moments.", "The chief couplings in meV, each with the first atom's number of such neighbours and how their spins lie: Fe–Fe −0.15 (4 at 5.99 Å, opposed), −0.20 (2 at 7.32 Å, opposed).", "All of one atom's couplings add up to: Fe +1.00 meV. In such a sum each counts as positive where it favours this order. In the model, parallel spins lie 1.00 meV per spin above this order, with the structure held.", "In the model this order is stable against every small turn, so no spiral, canting or other order lies lower.", "In a classical Monte Carlo (UppASD) it orders at 2.8 K, against 3.9 K in mean field. The Curie–Weiss temperature is −3.9 K for these classical spins.", "Magnons, by UppASD's linear spin-wave theory without anisotropy: their band is 0.50 meV wide, and long waves travel at 0.35 km/s in the fastest direction and 0.25 in the slowest."]}, "run_times": {"this_property": ["r²SCAN+U+rVV10 single point, 2 runs (18 atoms, 16 k-points, spin-polarised): 39 to 42 s each on 4 vCPUs (Intel Xeon).", "r²SCAN+U+rVV10 single point, 8 runs (36 atoms, spin-polarised): from 14 s to 33 s (both of those: 8 k-points) on 16 vCPUs (Intel Xeon), summing to 3.0 min.", "UppASD, classical Heisenberg Monte Carlo temperature scan with the model's ground state and spin waves (2 spins and 6 couplings per cell, supercells of some thousands of spins): 15 s on 16 vCPUs (Intel Xeon).", "Together these used 58 vCPU-minutes."]}}